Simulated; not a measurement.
{"reaction": "SiH2(NEt2)2 → SiH(NEt2) + HNEt2", "what": "Reductive elimination of H–NEt2 from bis(diethylamino)silane (BDEAS), in the gas", "ligands": {"NEt2": "diethylamido"}, "about": "Each species is calculated as one uncharged molecule in vacuum, in its lowest form found, whatever its form in a real solid, liquid or vapour. Molecules are chosen to fill series, and some have never been made.", "series": ["Reductive elimination of H–X from SiH2X2, in the gas"], "method": {"program": "The DFT code, in Gaussian basis sets, with all electrons and scalar relativity (X2C).", "structures": "Shapes, conformers and spins were searched with the learned potential OrbMol-v2. The lowest few of each spin were then relaxed in PBE0-D3(BJ), which also gave the harmonic vibrations. That used x2c-TZVPPall on C and H, and the energies' basis on other atoms.", "energies": "Single points on those structures, each with a search for lower electronic states, in x2c-TZVPPall (quadruple zeta from K on) with added diffuse functions, and with no counterpoise correction. Open shells are unrestricted, and so is a singlet where that lowers it. Each species has the spin that is lowest in ωB97M-V, which is the main method. ωB97M(2) is a double hybrid.", "CCSD(T)": "On restricted Hartree–Fock orbitals, in x2c-TZVPPall, plus MP2's change on going to x2c-QZVPPall with added diffuse functions. Hf to Hg instead have cc-pwCVTZ-PP and cc-pwCVQZ-PP, with core potentials. The valence is correlated, with any shells just under it, and the rest is frozen. It isn't extrapolated to a complete basis.", "thermal_terms": "An ideal gas at 1 bar, of rigid rotors with PBE0-D3(BJ)'s unscaled harmonic vibrations. The entropy of modes under about 100 cm⁻¹ is damped by Grimme's formula. Only one conformer counts, so entropies and free energies of floppy molecules are rough. All the methods share these terms, and the spin–orbit shift.", "charges_and_bond_orders": "Intrinsic charges and spin populations come from the DFT code's own form of intrinsic atomic orbitals, and bond orders are Wiberg–Mayer indices in similar orbitals.", "spin_orbit_coupling": "Only degenerate radicals' first-order lowering is counted, from their PBE0 orbitals, or for a free atom from the DFT code's built-in PBE atom."}, "check_against_measurements": "This reaction counts as unchecked, as the check had too few cases like it. On 16 measured enthalpies of reductive elimination (of H2, CH4, SiH4 or a halogen, mostly from groups 13 and 14), ωB97M-V is off by a mean of 11 kJ/mol (3.7%), and passes the marks that were set beforehand.", "check_of_the_search": "Of 139 random reactions that were searched again, with 2.5 times the effort and other random starts, 0 of 263 species and 2 of 32 saddles came out over 4 kJ/mol lower. The largest fall in a barrier was 41 kJ/mol (13%). The reaction enthalpies moved by a mean of 0.1 kJ/mol (0.04%). That leaves out 1 whose repeat hadn't ended.", "products_less_reactants": {"enthalpy_at_298_K_kJ_per_mol": {"ωB97M-V": 202.8, "PBE0-D3(BJ)": 208.2, "r²SCAN-D4": 212.5, "ωB97M(2)": 202.5, "CCSD(T)": 203.2}, "agreement": "The 5 values agree on its sign. They span 10 kJ/mol, or 5% of ωB97M-V's.", "its_parts_kJ_per_mol": {"ωB97M-V electronic energy": 201.7, "spin–orbit shift": 0.0, "PBE0-D3(BJ) zero-point energy": 1.1, "heating to 298 K": -0.1}, "PBE0-D3(BJ)_entropy_at_298_K_J_per_mol_K": 181, "ωB97M-V_Gibbs_energy_at_1_bar_kJ_per_mol": {"298 K": 149, "500 K": 109, "700 K": 70}, "D3(BJ)_dispersion's_part_of_PBE0's_value_kJ_per_mol": 21.0}, "barrier": {"path": "One step, in the reactant's spin, in which a hydrogen moves from the centre to the ligand, which leaves. No other mechanism was searched, and one may be faster.", "search": "It's the lowest found in 48 tries with the learned potential OrbMol-v2, refined in PBE0-D3(BJ). It was followed downhill to both sides in PBE0-D3(BJ) too.", "check_against_measurements": "This reaction counts as unchecked, as the check had too few cases like it. A check on 9 measured activation energies (of β-hydride elimination from alkyls of B, Al and Ga, and of the decay of SiH4, Si2H6 and GeH4) missed its marks, as only 5 gave a saddle in PBE0. With ωB97M-V added for such saddles, 9 of the same cases give one, and ωB97M-V is off by a mean of 10 kJ/mol (6.3%), and most on Si2H6, whose saddle lies under its products. Its changes between like molecules are 83% off, and too few are clear for a verdict.", "from_the_separate_reactants_to_the_saddle_without_tunnelling": {"enthalpy_at_298_K_kJ_per_mol": {"ωB97M-V": 281.4, "PBE0-D3(BJ)": 266.8, "r²SCAN-D4": 260.8, "ωB97M(2)": 282.2, "CCSD(T)": 279.6}, "agreement": "The 5 values agree on its sign. They span 21 kJ/mol, or 8% of ωB97M-V's.", "its_parts_kJ_per_mol": {"ωB97M-V electronic energy": 288.8, "spin–orbit shift": 0.0, "PBE0-D3(BJ) zero-point energy": -6.5, "heating to 298 K": -0.8}, "PBE0-D3(BJ)_entropy_at_298_K_J_per_mol_K": -8, "ωB97M-V_Gibbs_energy_at_1_bar_kJ_per_mol": {"298 K": 284, "500 K": 285, "700 K": 287}, "D3(BJ)_dispersion's_part_of_PBE0's_value_kJ_per_mol": -1.0}, "saddle_in_PBE0-D3(BJ)": {"imaginary_wavenumber_cm⁻¹": 1522, "breaking": [{"bond": "Si–H", "length_Å": 1.61, "order": 0.6}, {"bond": "Si–N", "length_Å": 1.902, "order": 0.74}], "forming": [{"bond": "N–H", "length_Å": 1.394, "order": 0.33}], "moving_hydrogen's_intrinsic_charge_e": 0.15, "centre's_intrinsic_charge_e": 0.56, "atoms_Å": "Si 0.000 0.000 0.000; H 0.215 -0.475 -1.405; H -0.935 1.309 0.070; C -2.979 -1.431 -1.510; C -2.631 0.037 -1.331; N -1.875 0.296 -0.118; C -2.564 0.187 1.151; C -3.803 1.053 1.277; H -2.073 -2.041 -1.507; H -3.634 -1.788 -0.713; H -3.491 -1.592 -2.460; H -2.021 0.375 -2.173; H -3.539 0.647 -1.347; H -2.810 -0.860 1.369; H -1.832 0.479 1.917; H -4.597 0.735 0.600; H -3.570 2.098 1.062; H -4.198 0.995 2.293; C -0.702 -3.542 1.083; C 0.429 -2.705 0.504; N 0.460 -1.336 0.983; C 0.761 -1.151 2.390; C 2.150 -1.617 2.794; H -1.671 -3.087 0.868; H -0.613 -3.648 2.166; H -0.693 -4.546 0.653; H 1.385 -3.199 0.711; H 0.336 -2.674 -0.584; H 0.669 -0.082 2.603; H 0.012 -1.652 3.019; H 2.274 -2.694 2.666; H 2.911 -1.114 2.195; H 2.332 -1.391 3.846"}}, "rates": {"method": "Transition-state theory for this one path, with no tunnelling or recrossing. It's capped where the step or its reverse would outrun the collisions of hard spheres 5 Å across. It's the forward rate alone, in the high-pressure limit, so a small molecule at a reactor's pressure can be far slower, and a surface far faster. The rates aren't checked against measurements, and an error of 10 kJ/mol changes one 8-fold at 300 °C. The methods share their entropies, whose error can be tenfold too, and isn't in the spread.", "200 °C": {"log10_of_the_rate_per_s": {"ωB97M-V": -18.5, "PBE0-D3(BJ)": -16.8, "r²SCAN-D4": -16.2, "ωB97M(2)": -18.5, "CCSD(T)": -18.3}, "spread_across_methods_in_powers_of_ten": 2.4, "in_ωB97M-V": {"set_by": "the saddle", "ΔH_kJ_per_mol": 281, "log10_of_the_prefactor_of_exp(−ΔH/RT)_per_s": 12.5}}, "300 °C": {"log10_of_the_rate_per_s": {"ωB97M-V": -12.9, "PBE0-D3(BJ)": -11.6, "r²SCAN-D4": -11.1, "ωB97M(2)": -13.0, "CCSD(T)": -12.8}, "spread_across_methods_in_powers_of_ten": 2.0, "in_ωB97M-V": {"set_by": "the saddle", "ΔH_kJ_per_mol": 280, "log10_of_the_prefactor_of_exp(−ΔH/RT)_per_s": 12.6}}, "400 °C": {"log10_of_the_rate_per_s": {"ωB97M-V": -9.1, "PBE0-D3(BJ)": -7.9, "r²SCAN-D4": -7.5, "ωB97M(2)": -9.1, "CCSD(T)": -8.9}, "spread_across_methods_in_powers_of_ten": 1.7, "in_ωB97M-V": {"set_by": "the saddle", "ΔH_kJ_per_mol": 280, "log10_of_the_prefactor_of_exp(−ΔH/RT)_per_s": 12.6}}}, "species": [{"species": "SiH2(NEt2)2", "name": "bis(diethylamino)silane (BDEAS)", "formula": "C8H22N2Si", "spin": "singlet", "starts_relaxed": {"by the learned potential": 52, "by DFT, until clearly higher": 2}, "in_PBE0-D3(BJ)": {"bonds_to_the_centre": [{"ligand": "H", "count": 2, "distances_Å": {"Si–H": 1.49}, "bond_order": 0.89, "relaxed_force_constant_N_per_m": 271, "ligand's_intrinsic_charge_e": -0.17}, {"ligand": "NEt2", "count": 2, "distances_Å": {"Si–N": 1.713}, "bond_order": 0.87, "relaxed_force_constant_N_per_m": 434, "ligand's_intrinsic_charge_e": -0.34}], "angles_degrees": {"H–Si–H": [111], "H–Si–N": [103, 113], "N–Si–N": [114]}, "centre's_charge_e": {"intrinsic": 1.03, "Bader": 2.95}, "dipole_moment_D": 1.05, "highest_filled_level_eV": -6.03, "orbital_gap_eV": 5.82, "zero_point_energy_kJ_per_mol": 778.3, "entropy_at_298_K_J_per_mol_K": 522, "strongest_harmonic_infrared_bands_[cm⁻¹,km/mol]": [[910, 231], [1062, 138], [1230, 157], [2179, 277], [3122, 179]], "atoms_Å": "Si 0.000 0.000 0.000; H 0.528 0.168 -1.383; H 0.442 1.119 0.882; C -3.096 -1.973 0.169; C -2.506 -0.857 -0.678; N -1.709 0.091 0.076; C -2.436 1.086 0.834; C -3.022 2.205 -0.013; H -2.301 -2.560 0.630; H -3.730 -1.576 0.965; H -3.709 -2.641 -0.441; H -1.877 -1.298 -1.458; H -3.308 -0.331 -1.210; H -3.237 0.604 1.408; H -1.754 1.517 1.572; H -3.709 1.821 -0.769; H -2.229 2.751 -0.527; H -3.578 2.910 0.610; C 0.701 -3.621 -0.845; C 1.429 -2.373 -0.369; N 0.629 -1.520 0.482; C 0.399 -1.985 1.835; C 1.604 -1.835 2.751; H -0.181 -3.351 -1.429; H 0.372 -4.241 -0.009; H 1.353 -4.233 -1.472; H 2.353 -2.665 0.146; H 1.744 -1.790 -1.237; H -0.444 -1.424 2.251; H 0.073 -3.033 1.825; H 2.460 -2.403 2.383; H 1.902 -0.787 2.821; H 1.374 -2.196 3.756"}}, {"species": "SiH(NEt2)", "name": "(diethylamido)hydridosilicon", "formula": "C4H11NSi", "spin": "singlet", "spins_tried": ["singlet", "triplet"], "starts_relaxed": {"by the learned potential": 38, "by DFT, until clearly higher": 6}, "in_PBE0-D3(BJ)": {"bonds_to_the_centre": [{"ligand": "H", "count": 1, "distances_Å": {"Si–H": 1.534}, "bond_order": 0.95, "relaxed_force_constant_N_per_m": 223, "ligand's_intrinsic_charge_e": -0.15}, {"ligand": "NEt2", "count": 1, "distances_Å": {"Si–N": 1.711}, "bond_order": 1.25, "relaxed_force_constant_N_per_m": 443, "ligand's_intrinsic_charge_e": -0.17}], "angles_degrees": {"H–Si–N": [95]}, "centre's_charge_e": {"intrinsic": 0.33, "Bader": 1.39}, "dipole_moment_D": 2.41, "highest_filled_level_eV": -6.16, "orbital_gap_eV": 4.68, "zero_point_energy_kJ_per_mol": 387.0, "entropy_at_298_K_J_per_mol_K": 370, "strongest_harmonic_infrared_bands_[cm⁻¹,km/mol]": [[856, 45], [1069, 55], [1208, 58], [1977, 308], [3129, 69]], "atoms_Å": "Si 0.000 0.000 0.000; H 1.532 -0.016 -0.070; C -1.893 -3.167 -0.257; C -1.462 -2.163 0.798; N -0.133 -1.609 0.565; C 0.961 -2.516 0.890; C 1.270 -2.557 2.377; H -1.215 -4.021 -0.311; H -1.921 -2.694 -1.240; H -2.889 -3.551 -0.031; H -1.497 -2.624 1.791; H -2.172 -1.332 0.815; H 0.716 -3.522 0.534; H 1.844 -2.190 0.342; H 0.401 -2.860 2.964; H 1.588 -1.573 2.724; H 2.072 -3.269 2.580"}}, {"species": "HNEt2", "name": "diethylamine", "formula": "C4H11N", "smiles": "CCNCC", "spin": "singlet"}], "run_times": ["search over shapes, conformers and spins, with the learned potential OrbMol-v2, 3 runs (16 to 33 atoms): 47 to 227 s each on 4 vCPUs (AMD EPYC).", "PBE0-D3(BJ) relaxations and vibrations, in the DFT code (33 atoms): 89 s on 16 vCPUs (AMD EPYC).", "single points in four functionals, with PBE0's charges and bond orders, in the DFT code, 2 runs (33 atoms): 86 to 88 s each on 16 vCPUs (AMD EPYC).", "PBE0-D3(BJ) relaxations and vibrations, in the DFT code (17 atoms): 54 s on 8 vCPUs (AMD EPYC).", "single points in four functionals, with PBE0's charges and bond orders, in the DFT code (17 atoms): 92 s on 8 vCPUs (AMD EPYC).", "PBE0-D3(BJ) relaxations and vibrations, in the DFT code (16 atoms): 40 s on 4 vCPUs (AMD EPYC).", "single points in four functionals, with PBE0's charges and bond orders, in the DFT code (16 atoms): 66 s on 4 vCPUs (AMD EPYC).", "CCSD(T) in a triple-zeta basis, and MP2 in a quadruple-zeta one, in the DFT code (33 atoms): 51 s on one H200.", "CCSD(T) in a triple-zeta basis, and MP2 in a quadruple-zeta one, in the DFT code, 2 runs (16 to 17 atoms): 30 to 55 s each on 16 vCPUs (AMD EPYC).", "search for the saddle point, with the learned potential OrbMol-v2 (33 atoms): 1,158 s on 4 vCPUs (AMD EPYC).", "PBE0-D3(BJ) saddle search and vibrations, in the DFT code (33 atoms): 162 s on 16 vCPUs (AMD EPYC).", "CCSD(T) in a triple-zeta basis, and MP2 in a quadruple-zeta one, in the DFT code (33 atoms): 53 s on one H100."]}